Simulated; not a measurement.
{"formula": "Tl5Nb2S4Cl9", "space_group": "Immm", "property": "vacancy", "of": {"defect": "S vacancy", "charge": 0}, "method": {"name": "r²SCAN+rVV10 supercell, relaxed in a fixed cell", "program": "dft", "known_error": "In 25 pure metals the vacancy's energy was 0.3 eV from the measured one on average and up to 1.1 eV off, and five vacancies other than O's in compounds with a gap were 0.2 to 1.1 eV too low; no alloy or metallic compound was checked, and of magnetic compounds only two oxides, whose O vacancies were 0.3 and 0.9 eV too high."}, "notes": ["Only the neutral defect was calculated, though in a crystal with a gap a charged one may cost less.", "The values leave out spin–orbit coupling.", "The remaining notes are on the crystal's structure and ground state.", "The gap in r²SCAN+rVV10 is typically 20 to 30% too narrow, by our tests."], "structure": {"cell": {"a": 6.939, "b": 9.411, "c": 15.686}, "sites": [["Tl", "2a", 0, 0, 0], ["Tl", "8l", 0, 0.2834, 0.3343], ["Nb", "4j", 0.5, 0, 0.4079], ["S", "8n", 0.2558, 0.3932, 0], ["Cl", "2b", 0, 0.5, 0.5], ["Cl", "8l", 0, 0.2343, 0.1379], ["Cl", "8m", 0.2525, 0, 0.2891]], "relaxed_in": "r²SCAN+rVV10", "starting_structure": "a calculated one from the Materials Project"}, "values": {"formation_energy_with_its_atom_put_in_its_element_eV": null, "element_as": null, "change_of_net_moment_muB": null}, "ground_state": {"method": "r²SCAN+rVV10", "program": "dft", "energy_above_hull_meV_per_atom": 0, "magnetic_order": "none"}, "notes_on_the_results": {"notes": ["Its energy isn't settled. Of the 56 atoms over 5.5 Å away, it moves 1 by more than the 0.5 Å that is allowed. The largest such move is Tl's 0.62 Å, so the supercell may be too small for it, or the crystal unstable. In a supercell of 80 atoms that repeats every 11.7 Å, the calculation gave 0.44 eV for the vacancy, against orthorhombic S₈ (space group Fddd). The vacancy is set against the supercell relaxed without it, which lies 0.08 eV under the undistorted crystal. A lone vacancy's energy in this crystal may be very different, so nothing here counts as a value. A learned potential (PET-OMat) gave DFT its first guess."]}, "run_times": {"this_property": ["The learned potential PET-OMat, relaxations of a supercell with a vacancy (79 atoms, 1 defect position): 97 s on 16 vCPUs (AMD EPYC).", "r²SCAN+rVV10 relaxation in a fixed cell, 3 runs (4 k-points): from 59 s (79 atoms, 11 steps) to 80 s (80 atoms, 13 steps) on 16 vCPUs (AMD EPYC), summing to 3.4 min.", "r²SCAN+rVV10 single point, 7 runs: from 16 s (79 atoms, 4 k-points) to 45 s (79 atoms, 4 k-points, spin-polarised) on 16 vCPUs (AMD EPYC), summing to 4.0 min.", "r²SCAN+rVV10 single point (20 atoms, 32 k-points): 18 s on 4 vCPUs (AMD EPYC).", "Together these used 2.4 vCPU-hours.", "Its runs, timed or not, include those on the perfect crystal, but not any shared ones behind its element's energy."]}}